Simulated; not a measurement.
{"formula": "Gd2Co7", "space_group": "P6_3/mmc", "property": "relaxed structure and formation energy", "method": {"name": "r²SCAN", "program": "dft", "known_error": "On magnetic metals in our tests, it missed measured formation enthalpies by 0.08 eV per atom and volumes by 2% on average. Its competing phases and elements may have used any of our builds. Put on one zero, their energies agreed within 0.13 meV per atom in nine of ten, but about one magnetic run in fifty ended in another state."}, "notes": ["A learned potential took the relaxation's first steps, and DFT finished it. No distortion of lower symmetry was looked for, except any that an order of spins or orbitals brings, so the crystal may be unstable against one.", "The hull is built from a list of measured and predicted phases of these elements, in the same method. Most of those were relaxed by a learned potential and then loosely by DFT, which in a few left the potential's cell as it was.", "In our tests the cohesive energies of 22 transition metals missed by 0.4 eV per atom on average, and a compound carries its elements' errors in proportion.", "The states at the Fermi level are averaged over about 0.1 eV.", "A label such as Gd1 counts that element's sites, in the structure's order.", "r²SCAN puts the magnetic metals Cr, Fe and Co too low in energy beside many of their compounds, so one that has been made can seem unstable, most of all where that element is among its competing phases. In our tests, the formation energies of CoSb, Co₂P, Zr₂Co, HfCo₂, FeGe, FeSi and Cr₃Si lay about 0.1 to 0.2 eV per atom above measured ones, but those of Pt's alloys with Cr or Fe (CrPt₃, FePt, FePt₃ and Fe₃Pt) lay about as far below.", "r²SCAN can give a metal moments that are too large, or that the real one lacks, and can choose the wrong order."], "structure": {"cell": {"a": 5.032, "c": 23.829}, "sites": [["Gd", "4f", "1/3", "2/3", 0.0257], ["Gd", "4f", "1/3", "2/3", 0.1718], ["Co", "2a", 0, 0, 0], ["Co", "4e", 0, 0, 0.1717], ["Co", "4f", "1/3", "2/3", 0.6656], ["Co", "6h", 0.832, 0.664, 0.25], ["Co", "12k", 0.161, 0.322, 0.5878]], "relaxed_in": "r²SCAN", "before_relaxation": {"source": "a calculated one from the Open Quantum Materials Database", "space_group": "P6_3/mmc", "cell": {"a": 4.96, "c": 24.08}, "sites": [["Gd", "4f", "1/3", "2/3", 0.0277], ["Gd", "4f", "1/3", "2/3", 0.1729], ["Co", "2a", 0, 0, 0], ["Co", "4e", 0, 0, 0.1673], ["Co", "4f", "1/3", "2/3", 0.6683], ["Co", "6h", 0.8342, 0.6684, 0.25], ["Co", "12k", 0.1666, 0.3332, 0.5868]]}}, "values": {"formation_energy_eV_per_atom": -0.074, "energy_above_hull_meV_per_atom": 4, "cohesive_energy_eV_per_atom": 4.64, "band_gap_eV": 0.0, "states_at_fermi_level_per_eV_per_atom": 1.07, "unenhanced_sommerfeld_coefficient_mJ_per_K2_per_mol_of_atoms": 2.52, "density_g_per_cm3": 9.24, "volume_Å3_per_atom": 14.51, "magnetic_order": "ferrimagnetic", "kind_of_order_is_decided_in_this_method": true, "net_moment_μB_per_formula_unit": 4.26, "dimensions_of_bonding": 3, "is_polar": false, "nearest_neighbours_Å": {"Co–Co": 2.37, "Gd–Co": 2.91}, "neighbours": {"Gd1": "12 Co (6 at 2.92, 3 at 2.97 and 3 at 3.09 Å) and 4 Gd (3 at 3.15 and 1 at 3.48 Å)", "Gd2": "18 Co (6 at 2.91, 6 at 3.13 and 6 at 3.21 Å) and 2 Gd at 3.48 and 3.73 Å", "Co1": "6 Co at 2.52 Å and 6 Gd at 2.97 Å [icosahedron]", "Co2 and Co3": "9 Co (6 at 2.37 to 2.47 and 3 at 2.91 Å) and 3 Gd at 2.91 Å", "Co4": "8 Co at 2.37 to 2.54 Å and 4 Gd at 3.13 Å [icosahedron]", "Co5": "7 Co at 2.38 to 2.60 Å and 5 Gd (2 at 2.92, 1 at 3.09 and 2 at 3.21 Å) [icosahedron]"}, "lowest_mixture_of_other_formulas": [{"formula": "GdCo3", "space_group": "R-3m", "share_of_atoms": 0.808, "formation_energy_eV_per_atom": -0.082, "structure_is_by_analogy": true}, {"formula": "Gd2Co17", "space_group": "R-3m", "share_of_atoms": 0.192, "formation_energy_eV_per_atom": -0.062}], "energy_above_that_mixture_meV_per_atom": 4}, "measured": ["Measured on Gd2Co7 (phase not stated): saturation moment per atom 0.267 μB.", "Measured on Gd2Co7 (phase not stated): saturation moment per atom 0.267 μB (4.2 K, crystalline compound).", "Measured on Gd2Co7 (R-3m): volume 14.70 Å³/atom (diffraction)."], "notes_on_the_results": {"notes": ["The formation energy is relative to ferromagnetic hcp Gd and ferromagnetic fcc Co (lower in r²SCAN than its usual form).", "Another structure of this formula, a measured one (COD 1524066) in space group R-3m, lies 2 meV per atom below the crystal, which counts as a tie, and has nearly the same volume.", "The relaxed crystal is itself among the listed phases, one built by analogy with a form of Sm₂Co₇."]}, "run_times": {"relaxation_and_ground_state": ["The learned potential PET-OMat, first guess at the structure, which DFT may not use (36 atoms): 7 s on 4 vCPUs (AMD EPYC).", "r²SCAN single point (36 atoms, 25 k-points, spin-polarised): 55 s on 4 vCPUs (Intel Xeon).", "r²SCAN single point, 39 runs (36 atoms, 128 k-points, spin-polarised, light settings): 71 s to 30 min each on 16 vCPUs, summing to 6.5 h.", "r²SCAN relaxation, 6 runs (36 atoms, spin-polarised): from 26 min (128 k-points, 10 steps) to 59 min (128 k-points, 14 steps) on 16 vCPUs, summing to 3.7 h.", "r²SCAN relaxation (36 atoms, 128 k-points, spin-polarised, 7 steps): 49 min on 32 vCPUs (AMD EPYC).", "r²SCAN single point, with its SCF unconverged, 14 runs (spin-polarised, light settings): from 10 min to 83 min (both of those: 36 atoms, 128 k-points) on 16 vCPUs, summing to 6.3 h.", "r²SCAN single point, 26 runs (spin-polarised): from 6.2 min (36 atoms, 128 k-points, light settings) to 2.1 h (72 atoms, 64 k-points, light settings) on 32 vCPUs (Intel Xeon), summing to 14 h.", "r²SCAN single point, 27 runs (36 atoms, spin-polarised): from 2.4 min to 59 min (both of those: 128 k-points, light settings) on 16 vCPUs, summing to 4.5 h.", "r²SCAN single point, out of memory (36 atoms, 128 k-points, spin-polarised, light settings): 2 s on 32 vCPUs (Intel Xeon).", "r²SCAN single point with band energies (36 atoms, 300 k-points, bands at 66 k-points, spin-polarised): 15 min on 16 vCPUs (Intel Xeon).", "Together these used 805 vCPU-hours."]}}